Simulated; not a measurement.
{"material": "Zr₂Pd on H-terminated diamond(111)", "family": "contacts to diamond", "design": {"semiconductor": "diamond", "face": "(111)", "contact": "Zr2Pd", "termination": "H"}, "name": "Zr₂Pd on H-terminated diamond(111)", "semiconductor": "diamond", "semiconductor_face": "(111)", "contact": "Zr2Pd", "contact_structure": "relaxed from COD 1522408", "contact_space_group": "I4/mmm", "spin": "none, so any magnetic order is left out", "terminating_element": "H", "segregated_element": null, "method": "Periodic cells of alternating semiconductor and contact, each with two interfaces and its own orientation of the contact, which takes the strain. The learned potential PET-MAD chose each cell's endings and arrangement. Our DFT code then relaxed all but the semiconductor's middle in r²SCAN (PAW, 480 eV). A barrier joins r²SCAN's Fermi level to the bulk's HSE06 band edges through the electrostatic potential in that middle, with spin–orbit coupling in the valence edge. It and the interface energy are means of the cell's two interfaces. The interface energy is against the bulk semiconductor and the strained contact, whose strain energy is the learned potential's, at the chemical potentials given, which are in the middle of any range that is left free, and against the pure element for any added atoms. That with no reservoir has each cell at the potentials that favour it least, of those that the two crystals allow. A relaxation has settled once its forces are under 0.12 eV/Å and the next step promises under 0.03 eV, or once they are under 0.35 eV/Å and two steps have gained under 0.03 eV.", "check_against_measurements": {"summary": "This method failed its comparison with measurements on such contacts. Against published hole barriers of 38 contacts on bare or terminated diamond, it was 0.62 eV off (root mean square), and 0.31 eV too high on average. The difference between two contacts or terminations was 0.66 eV off, which ties with the 0.67 eV of predicting none. Compounds and interface energies are unchecked. That comparison came before terminated faces were made to keep their order, and a rerun of most of those cases was no better. The calculated gap is 5.30 eV, against a measured 5.47 (as quoted by Baumann and Nemanich, Journal of Applied Physics 83, 2072, 1998). So these values are this method's, and aren't known to be a real contact's.", "properties": {}}, "notes": ["every interface is clean and at 0 K; the search lets the outer 3 to 4 Å of each crystal mix, which for a reactive metal can take up most or all of the contact, as that may be only 11 Å thick", "the search is short and can miss the lowest arrangement, and the barriers have no image lowering or band bending", "the k-mesh is shifted to leave out the zone's centre, so states at a band's very edge aren't sampled; a negative barrier means that the Fermi level lies in the band, and its size is rough", "VASP supplied the band edges' small steps from the k-mesh to the true extrema, and the spin–orbit shift", "each face has one terminating atom for each of its outer atoms, and the search favoured arrangements that keep that layer on it under the contact"], "electron_barrier_eV": 4.26, "hole_barrier_eV": 1.04, "hse06_band_gap_eV": 5.3, "interface_energy_J_per_m2": 0.56, "interface_energy_with_no_reservoir_J_per_m2": 0.56, "values_are": "means over the cells", "cells_without_a_result": 0, "barrier_standard_error_eV": 0.1, "barrier_standard_error_is": "from the 0.14 eV by which such a contact's cells usually scatter", "chemical_potentials_against_the_elements_eV": {"C": 0.0, "Zr": -0.38, "Pd": -0.75}, "cells": [{"contact_face": "(103)", "contact_strains_percent": [2.0, -1.3], "area_angstrom2": 49.4, "formula": "C198H18Pd12Zr24", "electron_barrier_eV": 4.24, "hole_barrier_eV": 1.06, "interface_energy_J_per_m2": 0.56, "k_mesh": [4, 4, 1], "largest_force_eV_per_angstrom": 0.105, "relaxation_settled": true, "thickest_mixed_layer_angstrom": 0.0, "contact_atoms": 36, "contact_atoms_over_3.6_angstrom_from_the_semiconductors": 36, "structure_from_the_learned_potential": {"lattice_angstrom": [[-1.259, 6.541, 0.0], [-7.553, 0.0, 0.0], [0.478, 2.974, 41.077]], "species": ["Zr", "Zr", "Zr", "Pd", "Pd", "Zr", "Pd", "Pd", "Zr", "Zr", "Zr", "Zr", "H", "H", "H", "H", "H", "H", "H", "H", "H", "C", "C", "C", "C", "C", "C", "C", "C", "C", "C", "C", "C", "C", "C", "C", "C", "C", "C", "C", "C", "C", "C", "C", "C", "C", "C", "C", "C", "C", "C", "C", "C", "C", "C", "C", "C", "C", "C", "C", "C", "C", "C", "C", "C", "C", "C", "C", "C", "C", "C", "C", "C", "C", "C", "C", "C", "C", "C", "C", "C", "C", "C", "C", "C", "C", "C", "C", "C", "C", "C", "C", "C", "C", "C", "C", "C", "C", "C", "C", "C", "C", "C", "C", "C", "C", "C", "C", "C", "C", "C", "C", "C", "C", "C", "C", "C", "C", "C", "C", "C", "C", "C", "C", "C", "C", "C", "C", "C", "C", "C", "C", "C", "C", "C", "C", "C", "C", "C", "C", "C", "C", "C", "C", "C", "C", "C", "C", "C", "C", "C", "C", "C", "C", "C", "C", "C", "C", "C", "C", "C", "C", "C", "C", "C", "C", "C", "C", "C", "C", "C", "C", "C", "C", "C", "C", "C", "C", "C", "C", "C", "C", "C", "C", "C", "C", "C", "C", "C", "C", "C", "C", "C", "C", "C", "C", "C", "C", "C", "C", "C", "C", "C", "C", "C", "C", "C", "C", "C", "C", "C", "C", "C", "C", "C", "C", "C", "C", "C", "H", "H", "H", "H", "H", "H", "H", "H", "H", "Zr", "Zr", "Zr", "Zr", "Pd", "Pd", "Pd", "Pd", "Zr", "Zr", "Zr", "Zr", "Zr", "Zr", "Pd", "Pd", "Zr", "Zr", "Zr", "Zr", "Pd", "Pd", "Zr", "Zr"], "cartesian_positions_angstrom": [[-3.545, 0.498, -16.975], [-4.195, 3.751, -16.969], [-6.484, 1.55, -16.853], [-2.207, 5.84, -16.734], [-1.577, 2.751, -16.743], [-7.083, 4.835, -16.852], [-6.923, 3.172, -14.682], [-7.555, 6.442, -14.678], [-1.378, 1.006, -14.527], [-2.004, 4.272, -14.442], [-4.886, 5.344, -14.438], [-4.263, 2.072, -14.431], [-2.519, 4.356, -11.612], [-5.034, 4.357, -11.614], [-3.772, 2.18, -11.609], [-7.54, 4.364, -11.611], [-3.78, 6.54, -11.609], [-1.259, 2.19, -11.609], [-6.295, 6.542, -11.608], [-6.291, 2.18, -11.611], [-8.798, 6.536, -11.606], [-7.549, 4.364, -10.506], [-5.032, 4.363, -10.505], [-3.775, 6.54, -10.501], [-2.515, 4.36, -10.498], [-3.776, 2.181, -10.497], [-6.291, 6.542, -10.504], [-6.294, 2.178, -10.507], [-1.255, 2.179, -10.5], [-8.809, 6.541, -10.501], [-3.774, 5.087, -10.02], [-3.774, 0.727, -10.02], [-7.549, 2.91, -10.022], [-1.257, 0.724, -10.02], [-5.036, 2.909, -10.022], [-6.29, 5.089, -10.021], [-1.256, 5.087, -10.02], [-6.291, 0.726, -10.02], [-2.514, 2.906, -10.02], [-3.774, 0.728, -8.475], [-1.258, 0.726, -8.477], [-6.292, 0.726, -8.477], [-7.551, 2.907, -8.476], [-3.776, 5.089, -8.475], [-6.291, 5.086, -8.474], [-1.255, 5.087, -8.474], [-2.516, 2.905, -8.475], [-5.033, 2.905, -8.473], [-3.773, 3.635, -7.965], [-1.258, 3.632, -7.962], [-2.515, 1.453, -7.961], [-2.516, 5.813, -7.961], [-5.034, 1.451, -7.963], [-6.292, 3.631, -7.96], [-7.549, 5.815, -7.962], [-7.551, 1.451, -7.959], [-5.034, 5.816, -7.963], [-3.775, 3.635, -6.422], [-1.258, 3.632, -6.42], [-2.518, 1.454, -6.42], [-6.293, 3.635, -6.419], [-2.517, 5.814, -6.419], [-7.552, 5.813, -6.421], [-5.032, 1.46, -6.421], [-7.553, 1.454, -6.415], [-5.032, 5.812, -6.421], [-7.553, 4.36, -5.907], [-2.516, 0.002, -5.907], [-5.034, 0.003, -5.912], [-5.034, 4.358, -5.908], [-2.515, 4.36, -5.906], [-3.773, 2.183, -5.905], [-8.811, 6.54, -5.906], [-1.26, 2.18, -5.904], [-6.293, 2.182, -5.904], [-7.551, 4.358, -4.368], [-5.035, 0.002, -4.371], [-3.775, 2.182, -4.367], [-5.037, 4.359, -4.369], [0.002, 0.002, -4.368], [-2.518, -0.0, -4.369], [-2.516, 4.361, -4.365], [-6.294, 2.182, -4.365], [-1.258, 2.18, -4.366], [-5.034, 2.906, -3.854], [-6.294, 5.09, -3.856], [-6.292, 0.728, -3.854], [-2.516, 2.906, -3.854], [-3.779, 5.088, -3.855], [-3.776, 0.727, -3.855], [-7.554, 2.906, -3.855], [-1.254, 5.089, -3.855], [-1.259, 0.726, -3.856], [-5.036, 2.907, -2.313], [-6.294, 5.088, -2.313], [-6.294, 0.727, -2.313], [-2.518, 2.907, -2.313], [-3.777, 5.088, -2.313], [-3.777, 0.727, -2.313], [-7.553, 2.907, -2.313], [-1.259, 5.088, -2.313], [-1.259, 0.727, -2.313], [-3.777, 3.634, -1.799], [-5.036, 5.814, -1.799], [-5.036, 1.454, -1.799], [-1.259, 3.634, -1.799], [-2.518, 5.814, -1.799], [-2.518, 1.454, -1.799], [-6.294, 3.634, -1.799], [-7.553, 5.814, -1.799], [-7.553, 1.454, -1.799], [-3.777, 3.634, -0.257], [-5.036, 5.814, -0.257], [-5.036, 1.454, -0.257], [-1.259, 3.634, -0.257], [-2.518, 5.814, -0.257], [-2.518, 1.454, -0.257], [-6.294, 3.634, -0.257], [-7.553, 5.814, -0.257], [-7.553, 1.454, -0.257], [-2.518, 4.361, 0.257], [-3.777, 6.541, 0.257], [-3.777, 2.18, 0.257], [-7.553, 4.361, 0.257], [-1.259, 6.541, 0.257], [-1.259, 2.18, 0.257], [-5.036, 4.361, 0.257], [-6.294, 6.541, 0.257], [-6.294, 2.18, 0.257], [-2.518, 4.361, 1.799], [-3.777, 6.541, 1.799], [-3.777, 2.18, 1.799], [-7.553, 4.361, 1.799], [-1.259, 6.541, 1.799], [-1.259, 2.18, 1.799], [-5.036, 4.361, 1.799], [-6.294, 6.541, 1.799], [-6.294, 2.18, 1.799], [-1.259, 5.088, 2.313], [-1.259, 0.727, 2.313], [-2.518, 2.907, 2.313], [-6.294, 5.088, 2.313], [-6.294, 0.727, 2.313], [-7.553, 2.907, 2.313], [-3.777, 5.088, 2.313], [-3.777, 0.727, 2.313], [-5.036, 2.907, 2.313], [-1.261, 5.088, 3.855], [-1.258, 0.73, 3.855], [-2.519, 2.908, 3.853], [-6.298, 5.087, 3.856], [-6.298, 0.727, 3.855], [-7.556, 2.908, 3.853], [-3.777, 5.089, 3.854], [-3.78, 0.725, 3.857], [-5.037, 2.906, 3.854], [-6.296, 3.632, 4.365], [-3.778, 3.635, 4.367], [-7.554, 1.457, 4.368], [-5.039, 1.454, 4.368], [-2.52, 1.455, 4.364], [-5.037, 5.812, 4.369], [-1.26, 3.634, 4.369], [-2.519, 5.817, 4.368], [-7.556, 5.815, 4.369], [-3.782, 3.635, 5.906], [-5.039, 1.452, 5.907], [-1.264, 3.636, 5.91], [-7.556, 1.455, 5.906], [-6.296, 3.635, 5.905], [-2.524, 1.451, 5.903], [-5.04, 5.817, 5.907], [-2.521, 5.815, 5.908], [-7.555, 5.818, 5.908], [-3.78, 2.18, 6.416], [-6.297, 6.542, 6.425], [-5.039, 4.364, 6.421], [-2.524, 4.361, 6.42], [-1.264, 2.178, 6.418], [-3.78, 6.541, 6.42], [-7.555, 4.363, 6.418], [-6.297, 2.18, 6.418], [-8.815, 6.544, 6.42], [-3.78, 2.178, 7.959], [-5.033, -0.001, 7.965], [-5.037, 4.357, 7.963], [-2.52, 4.356, 7.961], [-8.813, 6.536, 7.962], [-1.262, 2.176, 7.962], [-3.78, 6.538, 7.962], [-7.555, 4.353, 7.961], [-6.293, 2.175, 7.96], [-6.295, 0.722, 8.473], [-1.26, 5.083, 8.475], [-7.553, 2.899, 8.476], [-5.038, 2.903, 8.476], [-6.297, 5.086, 8.476], [-3.776, 0.726, 8.478], [-2.52, 2.904, 8.475], [-3.777, 5.084, 8.477], [-1.26, 0.721, 8.473], [-5.037, 2.904, 10.02], [-2.519, 2.906, 10.019], [-1.266, 5.088, 10.02], [-6.298, 0.724, 10.022], [-7.558, 2.908, 10.023], [-3.777, 5.083, 10.022], [-6.294, 5.087, 10.022], [-3.777, 0.721, 10.024], [-1.265, 0.722, 10.02], [-1.264, 3.635, 10.504], [-3.779, 3.629, 10.502], [-5.036, 1.448, 10.497], [-7.56, 1.452, 10.494], [-5.035, 5.809, 10.508], [-7.558, 5.811, 10.495], [-6.296, 3.632, 10.497], [-2.52, 1.453, 10.503], [-2.523, 5.812, 10.512], [-1.273, 3.641, 11.609], [-3.766, 3.625, 11.607], [-2.507, 1.458, 11.607], [-2.529, 5.809, 11.616], [-7.559, 1.439, 11.606], [-5.054, 1.445, 11.611], [-6.296, 3.627, 11.608], [-7.545, 5.808, 11.608], [-5.039, 5.818, 11.618], [-5.172, 4.646, 14.347], [-4.552, 1.365, 14.358], [-7.438, 2.439, 14.352], [-8.062, 5.714, 14.444], [-1.881, 0.282, 14.606], [-2.513, 3.551, 14.614], [-7.217, 0.894, 16.644], [-7.845, 3.982, 16.655], [-2.352, 1.879, 16.778], [-2.954, 5.166, 16.781], [-5.243, 2.964, 16.885], [-5.896, 6.216, 16.897], [-8.278, 5.673, 19.18], [-7.65, 2.404, 19.188], [-4.996, 1.322, 19.251], [-5.61, 4.587, 19.275], [-2.352, 0.208, 19.378], [-2.973, 3.477, 19.375], [-6.018, 6.205, 21.627], [-5.382, 2.931, 21.626], [-2.737, 1.835, 21.745], [-3.379, 5.1, 21.722], [-7.634, 0.736, 21.812], [-8.262, 4.01, 21.823]]}, "structure_relaxed_in_r2scan": {"lattice_angstrom": [[-1.259, 6.541, 0.0], [-7.553, 0.0, 0.0], [0.243, 2.961, 41.327]], "species": ["Zr", "Zr", "Zr", "Pd", "Pd", "Zr", "Pd", "Pd", "Zr", "Zr", "Zr", "Zr", "H", "H", "H", "H", "H", "H", "H", "H", "H", "C", "C", "C", "C", "C", "C", "C", "C", "C", "C", "C", "C", "C", "C", "C", "C", "C", "C", "C", "C", "C", "C", "C", "C", "C", "C", "C", "C", "C", "C", "C", "C", "C", "C", "C", "C", "C", "C", "C", "C", "C", "C", "C", "C", "C", "C", "C", "C", "C", "C", "C", "C", "C", "C", "C", "C", "C", "C", "C", "C", "C", "C", "C", "C", "C", "C", "C", "C", "C", "C", "C", "C", "C", "C", "C", "C", "C", "C", "C", "C", "C", "C", "C", "C", "C", "C", "C", "C", "C", "C", "C", "C", "C", "C", "C", "C", "C", "C", "C", "C", "C", "C", "C", "C", "C", "C", "C", "C", "C", "C", "C", "C", "C", "C", "C", "C", "C", "C", "C", "C", "C", "C", "C", "C", "C", "C", "C", "C", "C", "C", "C", "C", "C", "C", "C", "C", "C", "C", "C", "C", "C", "C", "C", "C", "C", "C", "C", "C", "C", "C", "C", "C", "C", "C", "C", "C", "C", "C", "C", "C", "C", "C", "C", "C", "C", "C", "C", "C", "C", "C", "C", "C", "C", "C", "C", "C", "C", "C", "C", "C", "C", "C", "C", "C", "C", "C", "C", "C", "C", "C", "C", "C", "C", "C", "C", "C", "C", "C", "H", "H", "H", "H", "H", "H", "H", "H", "H", "Zr", "Zr", "Zr", "Zr", "Pd", "Pd", "Pd", "Pd", "Zr", "Zr", "Zr", "Zr", "Zr", "Zr", "Pd", "Pd", "Zr", "Zr", "Zr", "Zr", "Pd", "Pd", "Zr", "Zr"], "cartesian_positions_angstrom": [[-3.571, 0.488, -17.061], [-4.22, 3.754, -17.048], [-6.457, 1.556, -17.047], [-2.275, 5.837, -16.859], [-1.657, 2.678, -16.87], [-7.086, 4.833, -17.045], [-6.919, 3.184, -14.832], [-7.55, 6.446, -14.83], [-1.384, 0.998, -14.651], [-2.023, 4.26, -14.6], [-4.96, 5.33, -14.519], [-4.333, 2.049, -14.519], [-2.526, 4.364, -11.623], [-5.035, 4.358, -11.62], [-3.767, 2.181, -11.619], [-7.548, 4.36, -11.621], [-3.775, 6.541, -11.62], [-1.261, 2.186, -11.62], [-6.301, 6.543, -11.618], [-6.298, 2.181, -11.619], [-8.806, 6.539, -11.622], [-7.553, 4.36, -10.517], [-5.035, 4.362, -10.51], [-3.775, 6.542, -10.511], [-2.516, 4.363, -10.512], [-3.777, 2.181, -10.508], [-6.295, 6.542, -10.512], [-6.294, 2.181, -10.514], [-1.259, 2.181, -10.513], [-8.812, 6.54, -10.516], [-3.776, 5.089, -10.028], [-3.776, 0.726, -10.028], [-7.553, 2.908, -10.028], [-1.257, 0.727, -10.029], [-5.036, 2.908, -10.028], [-6.295, 5.088, -10.029], [-1.257, 5.088, -10.029], [-6.296, 0.727, -10.029], [-2.517, 2.909, -10.029], [-3.776, 0.727, -8.478], [-1.26, 0.726, -8.479], [-6.293, 0.727, -8.479], [-7.553, 2.908, -8.479], [-3.777, 5.088, -8.477], [-6.293, 5.088, -8.479], [-1.259, 5.088, -8.479], [-2.518, 2.908, -8.478], [-5.034, 2.907, -8.478], [-3.776, 3.635, -7.965], [-1.259, 3.634, -7.967], [-2.518, 1.454, -7.966], [-2.518, 5.814, -7.966], [-5.034, 1.454, -7.965], [-6.294, 3.634, -7.966], [-7.552, 5.814, -7.967], [-7.554, 1.453, -7.967], [-5.035, 5.815, -7.965], [-3.777, 3.634, -6.422], [-1.258, 3.636, -6.424], [-2.517, 1.452, -6.424], [-6.294, 3.633, -6.424], [-2.516, 5.815, -6.424], [-7.554, 5.813, -6.424], [-5.034, 1.453, -6.423], [-7.554, 1.453, -6.424], [-5.036, 5.815, -6.422], [-7.552, 4.36, -5.909], [-2.516, -0.001, -5.91], [-5.037, -0.001, -5.909], [-5.036, 4.361, -5.91], [-2.518, 4.362, -5.911], [-3.775, 2.18, -5.91], [-8.811, 6.541, -5.909], [-1.259, 2.182, -5.912], [-6.294, 2.178, -5.91], [-7.554, 4.361, -4.368], [-5.035, -0.001, -4.367], [-3.775, 2.182, -4.368], [-5.034, 4.361, -4.368], [0.001, 0.0, -4.368], [-2.518, 0.002, -4.368], [-2.518, 4.362, -4.37], [-6.296, 2.18, -4.368], [-1.258, 2.18, -4.37], [-5.036, 2.907, -3.855], [-6.294, 5.086, -3.854], [-6.293, 0.726, -3.854], [-2.516, 2.908, -3.855], [-3.776, 5.089, -3.855], [-3.778, 0.728, -3.854], [-7.554, 2.908, -3.854], [-1.259, 5.088, -3.854], [-1.258, 0.726, -3.855], [-5.036, 2.907, -2.313], [-6.294, 5.088, -2.313], [-6.294, 0.727, -2.313], [-2.518, 2.907, -2.313], [-3.777, 5.088, -2.313], [-3.777, 0.727, -2.313], [-7.553, 2.907, -2.313], [-1.259, 5.088, -2.313], [-1.259, 0.727, -2.313], [-3.777, 3.634, -1.799], [-5.036, 5.814, -1.799], [-5.036, 1.454, -1.799], [-1.259, 3.634, -1.799], [-2.518, 5.814, -1.799], [-2.518, 1.454, -1.799], [-6.294, 3.634, -1.799], [-7.553, 5.814, -1.799], [-7.553, 1.454, -1.799], [-3.777, 3.634, -0.257], [-5.036, 5.814, -0.257], [-5.036, 1.454, -0.257], [-1.259, 3.634, -0.257], [-2.518, 5.814, -0.257], [-2.518, 1.454, -0.257], [-6.294, 3.634, -0.257], [-7.553, 5.814, -0.257], [-7.553, 1.454, -0.257], [-2.518, 4.361, 0.257], [-3.777, 6.541, 0.257], [-3.777, 2.18, 0.257], [-7.553, 4.361, 0.257], [-1.259, 6.541, 0.257], [-1.259, 2.18, 0.257], [-5.036, 4.361, 0.257], [-6.294, 6.541, 0.257], [-6.294, 2.18, 0.257], [-2.518, 4.361, 1.799], [-3.777, 6.541, 1.799], [-3.777, 2.18, 1.799], [-7.553, 4.361, 1.799], [-1.259, 6.541, 1.799], [-1.259, 2.18, 1.799], [-5.036, 4.361, 1.799], [-6.294, 6.541, 1.799], [-6.294, 2.18, 1.799], [-1.259, 5.088, 2.313], [-1.259, 0.727, 2.313], [-2.518, 2.907, 2.313], [-6.294, 5.088, 2.313], [-6.294, 0.727, 2.313], [-7.553, 2.907, 2.313], [-3.777, 5.088, 2.313], [-3.777, 0.727, 2.313], [-5.036, 2.907, 2.313], [-1.258, 5.088, 3.854], [-1.258, 0.726, 3.854], [-2.518, 2.907, 3.853], [-6.296, 5.088, 3.855], [-6.296, 0.729, 3.854], [-7.554, 2.91, 3.854], [-3.777, 5.087, 3.855], [-3.777, 0.726, 3.855], [-5.036, 2.907, 3.855], [-6.295, 3.635, 4.368], [-3.776, 3.633, 4.369], [-7.554, 1.456, 4.368], [-5.036, 1.454, 4.368], [-2.518, 1.453, 4.367], [-5.036, 5.813, 4.369], [-1.26, 3.634, 4.368], [-2.517, 5.814, 4.368], [-7.554, 5.816, 4.367], [-3.775, 3.631, 5.91], [-5.035, 1.452, 5.909], [-1.258, 3.633, 5.91], [-7.552, 1.452, 5.91], [-6.293, 3.634, 5.91], [-2.516, 1.45, 5.908], [-5.035, 5.811, 5.91], [-2.517, 5.812, 5.91], [-7.552, 5.814, 5.908], [-3.775, 2.176, 6.423], [-6.293, 6.54, 6.422], [-5.033, 4.358, 6.424], [-2.518, 4.359, 6.424], [-1.258, 2.179, 6.424], [-3.776, 6.538, 6.424], [-7.553, 4.36, 6.422], [-6.293, 2.18, 6.423], [-8.811, 6.54, 6.423], [-3.777, 2.18, 7.965], [-5.035, -0.001, 7.964], [-5.036, 4.359, 7.966], [-2.518, 4.359, 7.966], [-8.811, 6.539, 7.966], [-1.258, 2.179, 7.966], [-3.778, 6.54, 7.966], [-7.552, 4.358, 7.965], [-6.294, 2.179, 7.965], [-6.294, 0.725, 8.479], [-1.258, 5.085, 8.479], [-7.552, 2.905, 8.48], [-5.036, 2.905, 8.478], [-6.294, 5.087, 8.477], [-3.778, 0.726, 8.478], [-2.518, 2.905, 8.477], [-3.777, 5.086, 8.478], [-1.259, 0.725, 8.478], [-5.035, 2.908, 10.027], [-2.518, 2.906, 10.027], [-1.261, 5.085, 10.029], [-6.295, 0.726, 10.03], [-7.554, 2.906, 10.03], [-3.777, 5.086, 10.027], [-6.293, 5.086, 10.027], [-3.775, 0.727, 10.028], [-1.259, 0.724, 10.028], [-1.26, 3.632, 10.516], [-3.776, 3.633, 10.512], [-5.035, 1.454, 10.508], [-7.555, 1.453, 10.513], [-5.035, 5.814, 10.51], [-7.554, 5.812, 10.509], [-6.295, 3.633, 10.51], [-2.517, 1.453, 10.514], [-2.518, 5.812, 10.516], [-1.265, 3.635, 11.621], [-3.768, 3.631, 11.618], [-2.509, 1.452, 11.618], [-2.522, 5.812, 11.619], [-7.553, 1.445, 11.622], [-5.046, 1.451, 11.619], [-6.298, 3.634, 11.618], [-7.544, 5.813, 11.619], [-5.038, 5.82, 11.62], [-5.055, 4.669, 14.474], [-4.428, 1.386, 14.47], [-7.363, 2.458, 14.555], [-8.002, 5.721, 14.599], [-1.836, 0.271, 14.774], [-2.466, 3.532, 14.778], [-7.109, 0.878, 16.815], [-7.732, 4.038, 16.832], [-2.292, 1.886, 16.99], [-2.92, 5.164, 16.99], [-5.157, 2.966, 16.997], [-5.805, 6.233, 17.012], [-8.352, 5.681, 19.334], [-7.725, 2.403, 19.336], [-5.07, 1.318, 19.331], [-5.7, 4.562, 19.327], [-2.419, 0.194, 19.577], [-3.041, 3.473, 19.579], [-6.058, 6.215, 21.695], [-5.422, 2.952, 21.698], [-2.769, 1.832, 21.944], [-3.397, 5.127, 21.948], [-7.672, 0.742, 21.94], [-8.304, 4.008, 21.94]]}}, {"contact_face": "(103)", "contact_strains_percent": [2.0, -1.3], "area_angstrom2": 49.4, "formula": "C180H18Pd12Zr24", "electron_barrier_eV": 4.27, "hole_barrier_eV": 1.03, "interface_energy_J_per_m2": 0.56, "k_mesh": [4, 4, 1], "largest_force_eV_per_angstrom": 0.182, "relaxation_settled": true, "thickest_mixed_layer_angstrom": 0.0, "contact_atoms": 36, "contact_atoms_over_3.6_angstrom_from_the_semiconductors": 36, "structure_from_the_learned_potential": {"lattice_angstrom": [[-1.259, 6.541, 0.0], [-7.553, 0.0, 0.0], [-2.441, 2.329, 39.024]], "species": ["Zr", "Zr", "Zr", "Pd", "Zr", "Pd", "Pd", "Pd", "Zr", "Zr", "Zr", "Zr", "H", "H", "H", "H", "H", "H", "H", "H", "H", "C", "C", "C", "C", "C", "C", "C", "C", "C", "C", "C", "C", "C", "C", "C", "C", "C", "C", "C", "C", "C", "C", "C", "C", "C", "C", "C", "C", "C", "C", "C", "C", "C", "C", "C", "C", "C", "C", "C", "C", "C", "C", "C", "C", "C", "C", "C", "C", "C", "C", "C", "C", "C", "C", "C", "C", "C", "C", "C", "C", "C", "C", "C", "C", "C", "C", "C", "C", "C", "C", "C", "C", "C", "C", "C", "C", "C", "C", "C", "C", "C", "C", "C", "C", "C", "C", "C", "C", "C", "C", "C", "C", "C", "C", "C", "C", "C", "C", "C", "C", "C", "C", "C", "C", "C", "C", "C", "C", "C", "C", "C", "C", "C", "C", "C", "C", "C", "C", "C", "C", "C", "C", "C", "C", "C", "C", "C", "C", "C", "C", "C", "C", "C", "C", "C", "C", "C", "C", "C", "C", "C", "C", "C", "C", "C", "C", "C", "C", "C", "C", "C", "C", "C", "C", "C", "C", "C", "C", "C", "C", "C", "C", "C", "C", "C", "C", "C", "C", "C", "C", "C", "C", "C", "C", "C", "C", "C", "C", "C", "C", "H", "H", "H", "H", "H", "H", "H", "H", "H", "Zr", "Zr", "Zr", "Zr", "Pd", "Pd", "Pd", "Zr", "Zr", "Pd", "Zr", "Zr", "Zr", "Zr", "Pd", "Pd", "Zr", "Zr", "Zr", "Zr", "Pd", "Pd", "Zr", "Zr"], "cartesian_positions_angstrom": [[-4.615, 2.88, -16.986], [-5.224, 6.168, -16.972], [-1.678, 1.829, -16.861], [-6.578, 0.646, -16.749], [-2.335, 5.082, -16.864], [-7.207, 4.089, -16.735], [-1.234, 0.202, -14.691], [-1.859, 3.481, -14.683], [-6.781, 2.369, -14.529], [-7.414, 5.644, -14.446], [-4.537, 4.564, -14.447], [-3.895, 1.306, -14.435], [-5.038, -0.006, -11.604], [-5.04, 4.358, -11.609], [-3.777, 2.184, -11.601], [-2.502, 4.364, -11.613], [-6.285, 2.174, -11.613], [-1.257, 2.174, -11.614], [-2.507, -0.005, -11.602], [-7.552, 4.346, -11.612], [-0.006, 0.002, -11.608], [-2.513, 4.36, -10.509], [-1.258, 2.176, -10.51], [-5.035, -0.003, -10.495], [-2.516, -0.002, -10.498], [-3.777, 2.175, -10.491], [-5.034, 4.359, -10.497], [-6.292, 2.175, -10.501], [-7.553, -0.003, -10.503], [-7.552, 4.352, -10.502], [-2.515, 2.906, -10.021], [-5.036, 2.905, -10.017], [-3.774, 0.721, -10.014], [-6.296, 0.722, -10.018], [-3.772, 5.085, -10.02], [-6.296, 5.083, -10.017], [-1.257, 0.724, -10.018], [-7.551, 2.9, -10.02], [-1.254, 5.084, -10.024], [-5.037, 2.907, -8.47], [-6.297, 5.087, -8.469], [-2.518, 2.91, -8.474], [-3.779, 0.725, -8.468], [-6.295, 0.722, -8.472], [-3.772, 5.086, -8.473], [-1.26, 0.724, -8.474], [-1.257, 5.085, -8.478], [-7.55, 2.904, -8.473], [-5.034, 5.81, -7.961], [-5.039, 1.453, -7.962], [-6.295, 3.634, -7.958], [-1.256, 3.632, -7.963], [-3.777, 3.632, -7.96], [-7.556, 5.812, -7.958], [-2.518, 1.455, -7.966], [-2.513, 5.812, -7.963], [-7.554, 1.45, -7.962], [-5.04, 1.449, -6.422], [-5.033, 5.817, -6.419], [-6.295, 3.628, -6.418], [-2.516, 1.451, -6.425], [-1.259, 3.63, -6.422], [-7.548, 5.813, -6.418], [-2.512, 5.814, -6.422], [-3.777, 3.633, -6.418], [-7.548, 1.447, -6.422], [-5.032, -0.001, -5.901], [-6.294, 2.176, -5.901], [-5.038, 4.362, -5.907], [-3.778, 2.175, -5.912], [-2.516, 4.36, -5.908], [-3.771, 6.539, -5.905], [-7.548, -0.004, -5.902], [-1.254, 2.176, -5.911], [-7.554, 4.357, -5.908], [-5.037, -0.002, -4.36], [-5.037, 4.361, -4.364], [-6.294, 2.182, -4.361], [-7.551, 4.356, -4.368], [-2.521, -0.001, -4.364], [-3.778, 2.182, -4.37], [-1.258, 2.177, -4.369], [-2.516, 4.359, -4.367], [0.003, -0.003, -4.361], [-5.034, 2.908, -3.852], [-6.296, 5.085, -3.851], [-6.294, 0.728, -3.851], [-2.518, 2.904, -3.853], [-3.776, 5.085, -3.854], [-3.778, 0.73, -3.853], [-7.554, 2.904, -3.851], [-1.255, 5.082, -3.852], [-1.26, 0.723, -3.853], [-5.036, 2.907, -2.313], [-6.294, 5.088, -2.313], [-6.294, 0.727, -2.313], [-2.518, 2.907, -2.313], [-3.777, 5.088, -2.313], [-3.777, 0.727, -2.313], [-7.553, 2.907, -2.313], [-1.259, 5.088, -2.313], [-1.259, 0.727, -2.313], [-3.777, 3.634, -1.799], [-5.036, 5.814, -1.799], [-5.036, 1.454, -1.799], [-1.259, 3.634, -1.799], [-2.518, 5.814, -1.799], [-2.518, 1.454, -1.799], [-6.294, 3.634, -1.799], [-7.553, 5.814, -1.799], [-7.553, 1.454, -1.799], [-3.777, 3.634, -0.257], [-5.036, 5.814, -0.257], [-5.036, 1.454, -0.257], [-1.259, 3.634, -0.257], [-2.518, 5.814, -0.257], [-2.518, 1.454, -0.257], [-6.294, 3.634, -0.257], [-7.553, 5.814, -0.257], [-7.553, 1.454, -0.257], [-2.518, 4.361, 0.257], [-3.777, 6.541, 0.257], [-3.777, 2.18, 0.257], [-7.553, 4.361, 0.257], [-1.259, 6.541, 0.257], [-1.259, 2.18, 0.257], [-5.036, 4.361, 0.257], [-6.294, 6.541, 0.257], [-6.294, 2.18, 0.257], [-2.518, 4.361, 1.799], [-3.777, 6.541, 1.799], [-3.777, 2.18, 1.799], [-7.553, 4.361, 1.799], [-1.259, 6.541, 1.799], [-1.259, 2.18, 1.799], [-5.036, 4.361, 1.799], [-6.294, 6.541, 1.799], [-6.294, 2.18, 1.799], [-1.259, 5.088, 2.313], [-1.259, 0.727, 2.313], [-2.518, 2.907, 2.313], [-6.294, 5.088, 2.313], [-6.294, 0.727, 2.313], [-7.553, 2.907, 2.313], [-3.777, 5.088, 2.313], [-3.777, 0.727, 2.313], [-5.036, 2.907, 2.313], [-1.259, 5.085, 3.852], [-1.259, 0.726, 3.854], [-2.517, 2.905, 3.852], [-6.291, 5.086, 3.852], [-6.295, 0.727, 3.854], [-7.552, 2.906, 3.853], [-3.776, 5.086, 3.851], [-3.779, 0.729, 3.853], [-5.036, 2.909, 3.851], [-2.518, 5.813, 4.365], [-7.552, 5.812, 4.36], [-3.775, 3.632, 4.365], [-2.518, 1.452, 4.367], [-7.554, 1.452, 4.367], [-6.294, 3.633, 4.365], [-5.033, 5.815, 4.365], [-5.038, 1.456, 4.364], [-1.258, 3.632, 4.365], [-3.776, 3.631, 5.908], [-7.553, 5.814, 5.901], [-6.296, 3.633, 5.905], [-2.517, 1.453, 5.91], [-7.551, 1.455, 5.91], [-2.514, 5.814, 5.909], [-5.036, 1.453, 5.906], [-5.038, 5.81, 5.909], [-1.257, 3.632, 5.907], [-2.516, 4.36, 6.42], [-5.037, 4.356, 6.42], [-7.553, 4.363, 6.419], [-3.777, 6.538, 6.416], [-1.257, 2.178, 6.421], [-7.55, 0.001, 6.419], [-6.292, 2.181, 6.422], [-3.777, 2.177, 6.422], [-5.038, -0.001, 6.419], [-7.554, 4.361, 7.964], [-5.034, 4.363, 7.966], [-2.514, 4.362, 7.966], [-6.291, 6.54, 7.966], [0.0, 0.003, 7.967], [-3.776, 6.534, 7.964], [-6.292, 2.181, 7.969], [-1.258, 2.179, 7.969], [-3.775, 2.173, 7.97], [-3.774, 5.084, 8.45], [-2.518, 2.908, 8.449], [-6.291, 0.726, 8.451], [-6.295, 5.086, 8.448], [-1.257, 5.09, 8.444], [-1.263, 0.722, 8.45], [-5.031, 2.909, 8.448], [-3.773, 0.72, 8.452], [-7.552, 2.91, 8.448], [-3.773, 5.088, 9.559], [-6.296, 0.726, 9.555], [-6.311, 5.092, 9.553], [-1.249, 5.09, 9.55], [-2.532, 2.905, 9.564], [-5.031, 2.902, 9.559], [-7.543, 2.915, 9.552], [-1.259, 0.734, 9.562], [-3.764, 0.718, 9.566], [-4.911, 4.052, 12.296], [-4.286, 0.781, 12.297], [-2.029, 2.98, 12.32], [-2.658, 6.26, 12.363], [-6.946, 1.882, 12.548], [-7.578, 5.148, 12.545], [-1.61, 1.421, 14.601], [-7.12, 3.533, 14.713], [-6.512, 0.25, 14.71], [-2.239, 4.571, 14.595], [-4.224, 2.457, 14.835], [-4.838, 5.739, 14.84], [-1.846, 3.007, 17.126], [-2.478, 6.269, 17.117], [-3.876, 0.839, 17.221], [-4.513, 4.093, 17.209], [-6.527, 1.926, 17.304], [-7.152, 5.204, 17.313], [-4.11, 2.476, 19.571], [-4.747, 5.739, 19.562], [-6.119, 0.33, 19.684], [-6.751, 3.574, 19.667], [-1.238, 1.394, 19.749], [-1.864, 4.673, 19.76]]}, "structure_relaxed_in_r2scan": {"lattice_angstrom": [[-1.259, 6.541, 0.0], [-7.553, 0.0, 0.0], [-2.191, 2.359, 39.341]], "species": ["Zr", "Zr", "Zr", "Pd", "Zr", "Pd", "Pd", "Pd", "Zr", "Zr", "Zr", "Zr", "H", "H", "H", "H", "H", "H", "H", "H", "H", "C", "C", "C", "C", "C", "C", "C", "C", "C", "C", "C", "C", "C", "C", "C", "C", "C", "C", "C", "C", "C", "C", "C", "C", "C", "C", "C", "C", "C", "C", "C", "C", "C", "C", "C", "C", "C", "C", "C", "C", "C", "C", "C", "C", "C", "C", "C", "C", "C", "C", "C", "C", "C", "C", "C", "C", "C", "C", "C", "C", "C", "C", "C", "C", "C", "C", "C", "C", "C", "C", "C", "C", "C", "C", "C", "C", "C", "C", "C", "C", "C", "C", "C", "C", "C", "C", "C", "C", "C", "C", "C", "C", "C", "C", "C", "C", "C", "C", "C", "C", "C", "C", "C", "C", "C", "C", "C", "C", "C", "C", "C", "C", "C", "C", "C", "C", "C", "C", "C", "C", "C", "C", "C", "C", "C", "C", "C", "C", "C", "C", "C", "C", "C", "C", "C", "C", "C", "C", "C", "C", "C", "C", "C", "C", "C", "C", "C", "C", "C", "C", "C", "C", "C", "C", "C", "C", "C", "C", "C", "C", "C", "C", "C", "C", "C", "C", "C", "C", "C", "C", "C", "C", "C", "C", "C", "C", "C", "C", "C", "C", "H", "H", "H", "H", "H", "H", "H", "H", "H", "Zr", "Zr", "Zr", "Zr", "Pd", "Pd", "Pd", "Zr", "Zr", "Pd", "Zr", "Zr", "Zr", "Zr", "Pd", "Pd", "Zr", "Zr", "Zr", "Zr", "Pd", "Pd", "Zr", "Zr"], "cartesian_positions_angstrom": [[-4.593, 2.875, -17.111], [-5.203, 6.153, -17.095], [-1.702, 1.813, -17.085], [-6.52, 0.679, -16.923], [-2.334, 5.072, -17.084], [-7.151, 4.066, -16.902], [-1.255, 0.179, -14.87], [-1.878, 3.458, -14.865], [-6.782, 2.368, -14.688], [-7.407, 5.647, -14.646], [-4.469, 4.573, -14.564], [-3.838, 1.318, -14.565], [-5.036, -0.002, -11.616], [-5.045, 4.36, -11.618], [-3.78, 2.188, -11.617], [-2.514, 4.36, -11.62], [-6.288, 2.182, -11.619], [-1.263, 2.183, -11.619], [-2.514, -0.002, -11.623], [-7.55, 4.359, -11.619], [-0.007, 0.004, -11.62], [-2.519, 4.36, -10.516], [-1.261, 2.182, -10.515], [-5.037, 0.002, -10.508], [-2.518, -0.001, -10.517], [-3.778, 2.182, -10.508], [-5.036, 4.363, -10.51], [-6.296, 2.181, -10.511], [-7.555, 0.001, -10.514], [-7.553, 4.362, -10.512], [-2.518, 2.908, -10.026], [-5.038, 2.909, -10.028], [-3.775, 0.727, -10.026], [-6.297, 0.728, -10.026], [-3.777, 5.087, -10.029], [-6.295, 5.09, -10.028], [-1.261, 0.729, -10.029], [-7.555, 2.907, -10.03], [-1.261, 5.088, -10.028], [-5.037, 2.908, -8.475], [-6.296, 5.09, -8.476], [-2.518, 2.907, -8.477], [-3.776, 0.728, -8.476], [-6.294, 0.726, -8.476], [-3.778, 5.09, -8.479], [-1.259, 0.727, -8.48], [-1.26, 5.087, -8.478], [-7.553, 2.904, -8.479], [-5.036, 5.815, -7.965], [-5.036, 1.453, -7.965], [-6.297, 3.636, -7.965], [-1.258, 3.632, -7.967], [-3.777, 3.636, -7.965], [-7.556, 5.814, -7.962], [-2.517, 1.453, -7.966], [-2.518, 5.815, -7.967], [-7.554, 1.452, -7.968], [-5.038, 1.454, -6.422], [-5.04, 5.819, -6.422], [-6.292, 3.633, -6.421], [-2.52, 1.454, -6.424], [-1.259, 3.632, -6.423], [-7.555, 5.814, -6.42], [-2.518, 5.816, -6.424], [-3.777, 3.636, -6.421], [-7.551, 1.451, -6.426], [-5.04, 0.002, -5.906], [-6.296, 2.179, -5.907], [-5.036, 4.365, -5.911], [-3.778, 2.181, -5.911], [-2.517, 4.362, -5.91], [-3.778, 6.542, -5.912], [-7.555, -0.0, -5.908], [-1.258, 2.176, -5.912], [-7.553, 4.36, -5.91], [-5.036, -0.001, -4.365], [-5.035, 4.364, -4.369], [-6.294, 2.181, -4.365], [-7.553, 4.36, -4.368], [-2.518, 0.0, -4.37], [-3.778, 2.182, -4.368], [-1.259, 2.18, -4.369], [-2.518, 4.361, -4.367], [0.0, -0.003, -4.366], [-5.037, 2.911, -3.854], [-6.295, 5.086, -3.853], [-6.296, 0.726, -3.854], [-2.517, 2.907, -3.855], [-3.776, 5.088, -3.854], [-3.777, 0.728, -3.855], [-7.554, 2.907, -3.854], [-1.258, 5.085, -3.854], [-1.258, 0.726, -3.855], [-5.036, 2.907, -2.313], [-6.294, 5.088, -2.313], [-6.294, 0.727, -2.313], [-2.518, 2.907, -2.313], [-3.777, 5.088, -2.313], [-3.777, 0.727, -2.313], [-7.553, 2.907, -2.313], [-1.259, 5.088, -2.313], [-1.259, 0.727, -2.313], [-3.777, 3.634, -1.799], [-5.036, 5.814, -1.799], [-5.036, 1.454, -1.799], [-1.259, 3.634, -1.799], [-2.518, 5.814, -1.799], [-2.518, 1.454, -1.799], [-6.294, 3.634, -1.799], [-7.553, 5.814, -1.799], [-7.553, 1.454, -1.799], [-3.777, 3.634, -0.257], [-5.036, 5.814, -0.257], [-5.036, 1.454, -0.257], [-1.259, 3.634, -0.257], [-2.518, 5.814, -0.257], [-2.518, 1.454, -0.257], [-6.294, 3.634, -0.257], [-7.553, 5.814, -0.257], [-7.553, 1.454, -0.257], [-2.518, 4.361, 0.257], [-3.777, 6.541, 0.257], [-3.777, 2.18, 0.257], [-7.553, 4.361, 0.257], [-1.259, 6.541, 0.257], [-1.259, 2.18, 0.257], [-5.036, 4.361, 0.257], [-6.294, 6.541, 0.257], [-6.294, 2.18, 0.257], [-2.518, 4.361, 1.799], [-3.777, 6.541, 1.799], [-3.777, 2.18, 1.799], [-7.553, 4.361, 1.799], [-1.259, 6.541, 1.799], [-1.259, 2.18, 1.799], [-5.036, 4.361, 1.799], [-6.294, 6.541, 1.799], [-6.294, 2.18, 1.799], [-1.259, 5.088, 2.313], [-1.259, 0.727, 2.313], [-2.518, 2.907, 2.313], [-6.294, 5.088, 2.313], [-6.294, 0.727, 2.313], [-7.553, 2.907, 2.313], [-3.777, 5.088, 2.313], [-3.777, 0.727, 2.313], [-5.036, 2.907, 2.313], [-1.259, 5.088, 3.854], [-1.259, 0.728, 3.854], [-2.518, 2.907, 3.855], [-6.295, 5.088, 3.854], [-6.292, 0.727, 3.854], [-7.554, 2.907, 3.854], [-3.778, 5.089, 3.855], [-3.776, 0.726, 3.855], [-5.036, 2.906, 3.855], [-2.518, 5.815, 4.366], [-7.554, 5.815, 4.367], [-3.777, 3.634, 4.365], [-2.518, 1.454, 4.368], [-7.552, 1.453, 4.366], [-6.295, 3.634, 4.368], [-5.037, 5.814, 4.367], [-5.034, 1.453, 4.369], [-1.259, 3.634, 4.368], [-3.776, 3.635, 5.909], [-7.554, 5.813, 5.91], [-6.294, 3.633, 5.912], [-2.518, 1.454, 5.912], [-7.554, 1.451, 5.91], [-2.518, 5.813, 5.909], [-5.037, 1.454, 5.912], [-5.035, 5.817, 5.91], [-1.26, 3.634, 5.911], [-2.518, 4.361, 6.422], [-5.035, 4.363, 6.42], [-7.553, 4.36, 6.422], [-3.775, 6.541, 6.42], [-1.258, 2.18, 6.423], [-7.554, -0.002, 6.421], [-6.296, 2.18, 6.423], [-3.777, 2.181, 6.42], [-5.036, -0.001, 6.42], [-7.553, 4.359, 7.972], [-5.036, 4.364, 7.971], [-2.519, 4.359, 7.973], [-6.294, 6.542, 7.97], [-0.001, -0.004, 7.971], [-3.777, 6.543, 7.971], [-6.295, 2.178, 7.972], [-1.259, 2.179, 7.974], [-3.777, 2.183, 7.973], [-3.776, 5.09, 8.454], [-2.516, 2.906, 8.454], [-6.295, 0.724, 8.458], [-6.295, 5.09, 8.456], [-1.26, 5.084, 8.461], [-1.258, 0.725, 8.456], [-5.037, 2.91, 8.453], [-3.778, 0.729, 8.454], [-7.554, 2.905, 8.46], [-3.775, 5.091, 9.562], [-6.302, 0.724, 9.563], [-6.3, 5.092, 9.563], [-1.257, 5.083, 9.567], [-2.526, 2.906, 9.564], [-5.033, 2.906, 9.563], [-7.552, 2.903, 9.564], [-1.258, 0.733, 9.564], [-3.765, 0.73, 9.564], [-5.036, 4.032, 12.436], [-4.411, 0.75, 12.436], [-2.108, 2.957, 12.527], [-2.732, 6.235, 12.578], [-6.998, 1.883, 12.737], [-7.629, 5.148, 12.734], [-1.733, 1.385, 14.818], [-7.181, 3.532, 14.948], [-6.554, 0.252, 14.95], [-2.357, 4.542, 14.799], [-4.314, 2.45, 14.965], [-4.928, 5.727, 14.982], [-1.752, 3.014, 17.304], [-2.389, 6.275, 17.299], [-3.782, 0.86, 17.302], [-4.407, 4.093, 17.298], [-6.439, 1.941, 17.528], [-7.063, 5.22, 17.536], [-4.04, 2.476, 19.673], [-4.675, 5.738, 19.665], [-6.072, 0.321, 19.899], [-6.696, 3.556, 19.892], [-1.17, 1.403, 19.903], [-1.793, 4.685, 19.904]]}}], "run_times": ["structure search with the learned potential PET-MAD, 2 runs (234 to 252 atoms): 1,377 to 1,451 s each on 16 vCPUs (AMD EPYC, Intel Xeon).", "r²SCAN relaxation in our DFT code, 2 runs (234 to 252 atoms): 328 to 616 s each on 16 vCPUs (AMD EPYC, Intel Xeon).", "r²SCAN single point in our DFT code, 2 runs (234 to 252 atoms): 827 to 1,126 s each on 16 vCPUs (Intel Xeon)."]}